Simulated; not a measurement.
{"formula": "BaCe2ZnS5", "space_group": "I4/mcm", "property": "dielectric response", "method": {"name": "r²SCAN finite displacements for the vibrations and the Born charges, by forces and Berry phases, and HSE06 perturbation theory for the electronic permittivity, at 0 K, in its magnetic order and averaged over that order's domains", "program": "dft", "known_error": "In our tests of this method on magnetic insulators in which HSE06 gave a value, most of them with a U, the electronic permittivity was typically 5% from the measured one (12 crystals, whose mean errors reached 10%), and the static one typically 7% (15, many measured at room temperature, whose mean errors reached 21%)."}, "notes": ["Perturbation theory here doesn't take r²SCAN with spin, so the electronic permittivity is HSE06's, on the same structure.", "The indices and the reflectance, at normal incidence, hold well below the gap and above the vibrations, and the polarisability is by Clausius and Mossotti's relation. A single permittivity is a mean over directions, and the single index and the reflectance follow from the mean electronic permittivity. The principal indices are listed lowest first, and the birefringence is their spread.", "Tensors have x along a and y in the plane of a and b, and a Born tensor is that of the atom at its site's listed position, with a row for each direction of the field. An element's sites are numbered in the structure's order.", "The listed frequencies are harmonic, at Γ and transverse, with each degenerate set given once. Stability away from Γ wasn't calculated.", "The remaining notes are on the crystal's structure and ground state.", "r²SCAN leaves the 4f electron of trivalent Ce at the Fermi level, which can make an insulator a metal. A partly filled 4f shell has several states in r²SCAN, and a calculation can end in one that is up to 0.1 eV per atom above the lowest.", "Beside the open 4f shell of trivalent Ce, Eu or Yb, the gap in r²SCAN usually opens at the 4f levels, and was 4 to 8 times too narrow in our tests on five oxides.", "r²SCAN can choose the wrong magnetic order, or give one to a crystal that really has none."], "caution": "Some of these results are doubtful; see the notes after them.", "structure": {"cell": {"a": 7.925, "c": 13.652}, "sites": [["Ba", "4a", 0, 0, 0.25], ["Ce", "8h", 0.1625, 0.6625, 0], ["Zn", "4b", 0, 0.5, 0.25], ["S", "4c", 0, 0, 0], ["S", "16l", 0.15, 0.65, 0.3643]], "relaxed_in": "r²SCAN", "starting_structure": "a measured one from the Crystallography Open Database"}, "values": {"static_permittivity": 20.8, "electronic_permittivity": 6.1, "ionic_permittivity": 14.7, "refractive_index": 2.47, "principal_refractive_indices": [2.435, 2.487, 2.487], "birefringence": 0.052, "reflectance_below_the_gap": 0.179, "electronic_polarisability_Å3_per_formula_unit": 32.2, "static_permittivity_tensor": [[21.7, 0, 0], [0, 21.7, 0], [0, 0, 19.0]], "electronic_permittivity_tensor": [[6.18, 0, 0], [0, 6.18, 0], [0, 0, 5.93]], "born_charges_e": [{"site": "Ba", "mean": 2.88, "tensor": [[2.65, 0, 0], [0, 2.65, 0], [0, 0, 3.35]]}, {"site": "Ce", "mean": 4.16, "tensor": [[4.61, 0.14, 0], [0.14, 4.61, 0], [0, 0, 3.27]]}, {"site": "Zn", "mean": 2.13, "tensor": [[1.66, 0, 0], [0, 1.66, 0], [0, 0, 3.07]]}, {"site": "S1", "mean": -2.88, "tensor": [[-3.45, 0.11, 0], [-0.11, -3.45, 0], [0, 0, -1.75]]}, {"site": "S2", "mean": -2.61, "tensor": [[-2.52, -0.42, -0.37], [-0.42, -2.52, -0.37], [-0.3, -0.3, -2.8]]}], "infrared_active_frequencies_cm-1": [76, 78, 96, 123, 133, 150, 154, 161, 187, 207, 241, 338, 354], "permittivity_that_each_adds": [0.02, 1.52, 0.26, 0.81, 7.49, 1.08, 0.49, 1.36, 0.07, 0.85, 0.03, 0.42, 0.33], "other_optical_frequencies_cm-1": [65, 67, 76, 77, 88, 103, 117, 118, 121, 125, 125, 151, 151, 157, 167, 176, 185, 204, 215, 216, 309, 365, 369, 373], "highest_polar_longitudinal_frequency_cm-1": 392}, "ground_state": {"method": "r²SCAN", "program": "dft", "energy_above_hull_meV_per_atom": 3, "magnetic_order": "ferromagnetic", "kind_of_order_is_decided_in_this_method": false}, "notes_on_the_results": {"notes": ["Of the 14.7 that the ions add to the mean permittivity, 7.49 comes from the vibration at 133 cm⁻¹ (kinetic energy 78% S and 19% Ce), 1.52 from that at 78 cm⁻¹ (76% Ba) and 1.36 from that at 161 cm⁻¹ (78% S and 17% Zn). The polar vibrations' mean frequency, weighted by what each adds and taken over inverse squares, is 128 cm⁻¹.", "The lowest optical vibration's kinetic energy is 91% Ba, and the highest one's 99% S.", "Where the gap without exact exchange is narrow or closed, as it is here, HSE06's electronic permittivity can be far off.", "The structure's symmetry forbids piezoelectricity.", "For comparison, the crystal was relaxed again and calculated wholly in PBEsol, with a U of 4 eV on Ce. Its volume there is 3.3% smaller. Its gap on the k-mesh is then 1.16 eV. That gives a mean electronic permittivity of 7.42 and a static one of 21.3, with the lowest vibration at 63 cm⁻¹. That relaxation, and any run in PBEsol with phonons or Berry phases, count in this record's times, but not in its values.", "The remaining notes are on the crystal's structure and ground state.", "The magnetic order is undecided, since the lowest states are too close to rank with confidence.", "The gap depends on the order: in r²SCAN and on the same k-points, another state, with opposed spins and no net moment, has a gap that is 0.16 eV wider.", "A distortion to a lower symmetry strains the crystal by up to 0.3% and shifts atoms by up to 0.05 Å, which is averaged out in the structure that is given."]}, "run_times": {"this_property": ["r²SCAN finite-difference Γ-point phonons with their ground state (18 atoms, 96 k-points, spin-polarised): 28 min on 16 vCPUs (AMD EPYC).", "r²SCAN single point with Berry-phase polarisation, 17 runs (18 atoms, 5×5×5 k-mesh, spin-polarised): 4.0 to 8.6 min each on 16 vCPUs (AMD EPYC), summing to 1.8 h.", "HSE06 single point (18 atoms, 3×3×3 k-mesh, spin-polarised): 18 min on 16 vCPUs (AMD EPYC).", "HSE06 DFPT permittivity and Born charges with their ground state (18 atoms, 3×3×3 k-mesh, spin-polarised): 1.8 h on 32 vCPUs (AMD EPYC).", "PBEsol+U single point, 4 runs (18 atoms, spin-polarised): from 22 s (16 k-points, light settings) to 2.1 min (3×3×3 k-mesh) on 4 vCPUs (AMD EPYC), summing to 3.7 min.", "PBEsol+U search for the lowest filling of the orbitals, 2 runs (18 atoms, 2×2×2 k-mesh, spin-polarised, light settings): 94 s to 2.7 min each on 4 vCPUs (AMD EPYC).", "PBEsol+U relaxation, 2 runs (18 atoms, spin-polarised): 2.1 min (5×5×5 k-mesh, 2 steps) and 3.2 min (3×3×3 k-mesh, 12 steps) on 16 vCPUs (AMD EPYC).", "PBEsol+U single point with band energies, 2 runs (18 atoms, 5×5×5 k-mesh, spin-polarised): 25 s (bands at 8 k-points) and 36 s (bands at 31 k-points) on 16 vCPUs (AMD EPYC).", "PBEsol+U DFPT Γ-point phonons, permittivity and Born charges with their ground state (18 atoms, 72 k-points, 288-point k-mesh for the field's response in a reduced basis, spin-polarised): 45 min on 16 vCPUs (AMD EPYC).", "Together these used 113 vCPU-hours."]}}